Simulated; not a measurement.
{"formula": "SrIn2Sn2", "space_group": "P-3m1", "property": "relaxed structure and formation energy", "method": {"name": "r²SCAN", "program": "dft", "known_error": "On alloys and other crystals with few anions or none in our tests, it missed measured formation enthalpies by 0.05 eV per atom and volumes by 1.5% on average. Its competing phases and elements may have used one too. Put on one zero, their energies agreed within 0.13 meV per atom in nine of ten, but about one magnetic run in fifty ended in another state."}, "notes": ["A learned potential took the relaxation's first steps, and DFT finished it. No distortion of lower symmetry was looked for, except any that an order of spins or orbitals brings, so the crystal may be unstable against one.", "The values with spin–orbit coupling rest on a further run, with no atom moved. All the others leave it out.", "The hull is built from a list of measured and predicted phases of these elements, in the same method. Most of those were relaxed by a learned potential and then loosely by DFT, which in a few left the potential's cell as it was.", "The states at the Fermi level are averaged over about 0.1 eV.", "Our list of phases has no other structure of this formula, so none was compared.", "r²SCAN puts grey tin, the reference for Sn, about 0.1 eV per atom too far below white tin, the metal (against the real difference in Mehl et al., arXiv:2010.07168). So a metal's formation energy can be about 0.1 eV too high for each Sn atom, as our fit to measured intermetallics also finds, with a wide scatter. That changes its energy above the hull only where elemental Sn is a competing phase."], "structure": {"cell": {"a": 4.792, "c": 7.962}, "sites": [["Sr", "1a", 0, 0, 0], ["In", "2d", "1/3", "2/3", 0.3634], ["Sn", "2d", "1/3", "2/3", 0.7491]], "relaxed_in": "r²SCAN", "before_relaxation": {"source": "a calculated one from the Alexandria database", "space_group": "P-3m1", "cell": {"a": 4.836, "c": 7.954}, "sites": [["Sr", "1a", 0, 0, 0], ["In", "2d", "1/3", "2/3", 0.3632], ["Sn", "2d", "1/3", "2/3", 0.7539]]}}, "values": {"formation_energy_eV_per_atom": -0.38, "energy_above_hull_meV_per_atom": 8, "cohesive_energy_eV_per_atom": 3.0, "band_gap_eV": 0.0, "states_at_fermi_level_per_eV_per_atom": 0.19, "unenhanced_sommerfeld_coefficient_mJ_per_K2_per_mol_of_atoms": 0.44, "density_g_per_cm3": 5.82, "volume_Å3_per_atom": 31.67, "magnetic_order": "none", "formation_energy_with_spin_orbit_eV_per_atom": -0.384, "band_gap_with_spin_orbit_eV": 0.0, "states_at_fermi_level_with_spin_orbit_per_eV_per_atom": 0.19, "dimensions_of_bonding": 3, "is_polar": false, "nearest_neighbours_Å": {"In–Sn": 2.91, "Sr–Sn": 3.41}, "neighbours": {"Sr": "6 Sn at 3.41 Å and 6 In at 4.00 Å", "In": "4 Sn (3 at 2.91 and 1 at 3.07 Å), 3 In at 3.52 Å and 3 Sr at 4.00 Å", "Sn": "4 In (3 at 2.91 and 1 at 3.07 Å) and 3 Sr at 3.41 Å"}, "lowest_mixture_of_other_formulas": [{"formula": "SrInSn", "space_group": "P6_3/mmc", "share_of_atoms": 0.4, "formation_energy_eV_per_atom": -0.633, "structure_is_by_analogy": true}, {"formula": "SrIn4", "space_group": "I4/mmm", "share_of_atoms": 0.333, "formation_energy_eV_per_atom": -0.407, "structure_is_from": "the Materials Project"}, {"formula": "Sn", "share_of_atoms": 0.267}], "energy_above_that_mixture_meV_per_atom": 8}, "notes_on_the_results": {"notes": ["The formation energy is relative to fcc Sr (ferromagnetic in r²SCAN, unlike the real metal; the moments lower it by about 8 meV per atom), tetragonal In and grey Sn.", "The relaxed crystal is itself among the listed phases, one from Alexandria.", "No moments survive from a start with parallel spins.", "Its electrons could fill whole bands, but these overlap the next by at least 0.84 eV."]}, "run_times": {"relaxation_and_ground_state": ["The learned potential PET-MAD, first guess at the structure, which DFT may not use (5 atoms): 10 s on 4 vCPUs (AMD EPYC).", "r²SCAN single point, 4 runs (5 atoms): from 6 s (243 k-points, light settings) to 12 s (756 k-points) on 4 vCPUs (AMD EPYC), summing to 37 s.", "r²SCAN relaxation (5 atoms, 288 k-points, 4 steps): 9 s on 4 vCPUs (AMD EPYC).", "r²SCAN single point with band energies (5 atoms, 320 k-points, bands at 190 k-points): 25 s on 4 vCPUs (AMD EPYC).", "r²SCAN single point with density of states (5 atoms, 144 k-points, 1,152-point k-mesh for the density of states): 14 s on 4 vCPUs (AMD EPYC).", "r²SCAN+SOC single point with density of states (5 atoms, 144 k-points, 1,152-point k-mesh for the density of states): 20 s on 16 vCPUs (AMD EPYC).", "Together these used 12 vCPU-minutes."]}}